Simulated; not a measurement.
{"material": "amorphous C₅₈H₃₀Si₁₂ at 2.226 g/cm³", "family": "covalent amorphous films", "design": {"base": "C", "second": "Si", "second_percent": 12, "third": "H", "third_percent": 30, "fourth": null, "fourth_percent": 0, "packing": 87}, "nominal_atomic_percent": {"C": 58.0, "H": 30.0, "Si": 12.0}, "method": "One cell of this glass, which learned potentials quenched from the melt and DFT then relaxed. One cell's values scatter about the glass's. Springs hindered gas molecules from forming while it was hot, and where there is Si they also hinder any O from bonding to C or H. The density is an input. So fast a quench leaves far more dangling bonds than a real film has, and the composition may really crystallise or unmix. VASP then calculated the cells in r²SCAN+rVV10 at one k-point, without spin. A learned potential proposes how the ions follow a strain or a field, and directions in which it slides are pinned. That can leave one cell's modulus a fifth too high. The moduli are Voigt's averages, an upper bound. Neighbours are counted within 0.4 Å of the sum of their covalent radii but not across four-membered rings, and their means are over the atoms other than hydrogen. The mean bond length averages each kind of bond's median, and leaves out bonds to hydrogen. The formation energy is from the elements' crystals and molecules, with no correction. The electrons' responses are plain r²SCAN's. The spectrum is of independent electrons on a finer mesh, with the empty bands raised by HSE06's shift. The index is at 633 nm, from ε∞ in a finite field, with that spectrum's dispersion.", "check_against_measurements": {"summary": "Against measurements on deposited films, at their measured densities, this method's mean error, and its root-mean-square error in a change, were: Young's modulus 15% high and 31% (9 cases, and 4 with no value); index 31% high and 76% (10 cases, and 7 with no value); dielectric constant κ 4% low and 23% (13 cases, and 1 with no value). Over amorphous materials of all sorts, they were 1% high and 2% for 50 bond lengths, and 1% high and 13% for 53 coordination numbers. The index did no better than predicting no change. No formation energy or thermal conductivity was compared.", "properties": {"Young's modulus": {"bar": "missed, with an error in a change of 31%, against a bar of 22% and 143% for predicting no change", "least_change_taken_as_resolved": "37%"}, "dielectric constant κ": {"bar": "missed, with an error in a change of 23%, against a bar of 15% and 40% for predicting no change", "least_change_taken_as_resolved": "27%"}, "mean bond length": {"bar": "missed, with an error in a change of 2.7% among films, against a bar of 2% and 22% for predicting no change", "least_change_taken_as_resolved": "4%"}, "mean coordination number": {"bar": "missed, with an error in a change of 13% (15% among films), against a bar of 10% and 69% for predicting no change", "least_change_taken_as_resolved": "17%"}}, "failed": {"refractive index": "an error in a change of 76%, against a bar of 3.5% and 18% for predicting no change"}}, "atoms_in_the_cell": {"C": 73, "H": 38, "Si": 15}, "density_g_per_cm3": 2.226, "youngs_modulus_gpa": 161.353, "mean_coordination": 3.523, "mean_bond_length_angstrom": 1.65, "formation_energy_ev_per_atom": 0.242, "pressure_gpa": 8.183, "bulk_modulus_gpa": 123.064, "shear_modulus_gpa": 62.956, "hse06_gap_between_levels_at_gamma_ev": 0.503, "failures": ["It gave no response to a field. Its gap in r²SCAN is under 0.25 eV, which is too narrow for a finite field."], "structure_from_the_learned_potential": {"cubic_cell_side_angstrom": 9.99, "positions_angstrom": {"C": [[0.381, 3.148, 4.559], [6.277, 9.73, 0.217], [4.973, 9.929, 0.592], [7.668, 2.499, 2.602], [3.472, 5.217, 5.132], [8.6, 6.973, 2.213], [6.29, 4.011, 4.782], [8.709, 2.423, 6.567], [0.674, 9.973, 8.549], [7.112, 3.984, 7.525], [1.661, 3.523, 4.452], [5.851, 6.695, 8.142], [1.178, 7.73, 5.703], [5.392, 1.671, 4.535], [9.093, 5.567, 4.557], [6.778, 3.347, 1.867], [7.543, 6.192, 6.36], [2.664, 9.074, 3.391], [5.212, 3.894, 0.138], [5.846, 4.272, 2.361], [0.789, 9.11, 5.05], [6.586, 3.204, 0.396], [7.834, 2.718, 7.785], [8.493, 8.754, 0.574], [7.157, 8.996, 0.991], [3.969, 6.193, 6.175], [1.785, 0.826, 8.949], [5.472, 4.515, 3.685], [7.721, 9.322, 7.407], [2.274, 9.914, 1.157], [1.306, 9.358, 3.693], [5.066, 2.985, 6.582], [0.932, 0.046, 1.426], [4.841, 8.079, 3.799], [2.701, 2.954, 2.225], [9.103, 7.662, 1.115], [0.936, 2.574, 7.55], [4.145, 4.916, 3.934], [5.361, 8.644, 2.614], [9.909, 1.727, 7.063], [8.512, 1.552, 2.087], [3.159, 9.497, 2.142], [5.728, 7.288, 4.6], [0.484, 9.96, 2.737], [6.564, 9.847, 6.623], [3.506, 8.987, 7.193], [5.3, 6.764, 5.821], [7.471, 7.47, 2.867], [2.753, 0.388, 9.9], [3.549, 8.365, 4.236], [3.749, 2.687, 6.766], [2.805, 6.518, 9.185], [5.68, 2.737, 5.287], [4.951, 4.85, 1.299], [6.671, 8.398, 2.179], [7.062, 7.062, 4.169], [5.685, 3.809, 7.577], [8.619, 0.26, 4.242], [2.578, 2.601, 3.705], [7.99, 4.989, 7.034], [2.073, 4.763, 5.24], [4.505, 9.391, 1.809], [8.643, 1.515, 0.581], [7.943, 6.358, 5.015], [6.766, 6.553, 9.277], [1.873, 2.068, 8.447], [9.087, 9.302, 6.734], [4.078, 0.537, 9.683], [9.925, 0.384, 7.365], [6.276, 6.671, 6.847], [4.783, 4.196, 8.68], [9.258, 9.269, 5.184], [9.16, 0.57, 3.038]], "H": [[3.184, 2.097, 6.066], [2.807, 8.977, 8.011], [7.734, 7.012, 9.094], [2.185, 1.592, 3.816], [6.21, 4.729, 5.575], [4.823, 0.847, 4.946], [7.107, 1.919, 7.936], [6.342, 2.152, 0.208], [3.566, 0.02, 6.828], [0.896, 8.852, 8.508], [5.707, 0.0, 7.267], [7.68, 1.085, 0.278], [0.089, 7.392, 0.736], [8.145, 1.82, 5.863], [6.264, 9.182, 5.819], [7.635, 2.535, 3.672], [1.746, 2.821, 1.713], [2.233, 7.33, 8.736], [5.695, 1.59, 3.503], [4.563, 3.048, 0.405], [6.374, 7.016, 0.182], [1.229, 9.888, 5.698], [4.467, 8.712, 7.618], [7.482, 8.358, 7.828], [3.186, 6.881, 0.149], [7.338, 3.956, 4.498], [5.211, 5.895, 1.119], [7.613, 0.582, 4.459], [0.092, 2.203, 4.122], [7.873, 9.966, 8.266], [8.826, 8.315, 4.871], [1.714, 7.436, 1.685], [6.952, 5.503, 9.523], [4.443, 0.956, 8.754], [3.569, 2.616, 4.136], [3.418, 2.278, 1.758], [6.776, 0.82, 6.199], [6.546, 0.063, 9.22]], "Si": [[8.337, 3.056, 9.591], [1.278, 4.321, 6.949], [3.32, 4.713, 2.265], [0.916, 6.216, 4.645], [0.021, 7.654, 7.128], [9.643, 4.813, 0.234], [9.53, 5.563, 8.002], [1.601, 6.198, 2.455], [3.163, 3.357, 8.33], [3.025, 7.809, 5.891], [9.205, 4.035, 5.698], [9.662, 0.098, 0.142], [4.207, 5.952, 8.1], [1.779, 4.96, 9.311], [9.416, 5.419, 2.63]]}}, "structure_relaxed_by_dft": {"cubic_cell_side_angstrom": 9.99, "positions_angstrom": {"C": [[0.437, 3.138, 4.569], [6.281, 9.775, 0.275], [4.974, 9.952, 0.648], [7.666, 2.497, 2.567], [3.522, 5.209, 5.15], [8.598, 6.947, 2.183], [6.347, 4.043, 4.755], [8.72, 2.396, 6.532], [0.699, 9.884, 8.532], [7.13, 4.039, 7.505], [1.728, 3.514, 4.471], [5.877, 6.744, 8.164], [1.044, 7.65, 5.742], [5.421, 1.726, 4.461], [9.118, 5.517, 4.524], [6.772, 3.349, 1.833], [7.764, 6.38, 6.451], [2.633, 9.037, 3.417], [5.201, 3.91, 0.101], [5.88, 4.297, 2.326], [0.718, 9.062, 5.064], [6.57, 3.211, 0.349], [7.814, 2.739, 7.713], [8.478, 8.751, 0.575], [7.153, 9.003, 1.024], [3.998, 6.194, 6.187], [1.803, 0.76, 8.938], [5.514, 4.554, 3.668], [7.634, 9.483, 7.439], [2.267, 9.883, 1.173], [1.264, 9.319, 3.708], [5.144, 2.944, 6.576], [0.922, 0.025, 1.432], [4.814, 8.01, 3.823], [2.745, 2.953, 2.24], [9.095, 7.655, 1.097], [0.875, 2.543, 7.653], [4.2, 4.938, 3.927], [5.344, 8.606, 2.646], [9.892, 1.677, 7.084], [8.513, 1.548, 2.058], [3.146, 9.486, 2.18], [5.739, 7.249, 4.624], [0.462, 9.95, 2.743], [6.484, 9.937, 6.605], [3.484, 8.985, 7.167], [5.366, 6.743, 5.851], [7.464, 7.414, 2.843], [2.759, 0.341, 9.912], [3.506, 8.298, 4.256], [3.844, 2.543, 6.776], [2.749, 6.494, 9.145], [5.726, 2.769, 5.249], [4.97, 4.874, 1.267], [6.662, 8.369, 2.193], [7.081, 6.994, 4.158], [5.711, 3.829, 7.538], [8.569, 0.265, 4.219], [2.642, 2.592, 3.72], [8.075, 5.066, 7.176], [2.129, 4.762, 5.232], [4.499, 9.386, 1.858], [8.647, 1.516, 0.54], [7.983, 6.328, 4.976], [6.767, 6.615, 9.327], [1.865, 2.025, 8.485], [8.994, 9.304, 6.753], [4.084, 0.526, 9.715], [9.919, 0.326, 7.372], [6.355, 6.72, 6.88], [4.782, 4.234, 8.631], [9.185, 9.278, 5.181], [9.139, 0.567, 3.017]], "H": [[3.28, 2.031, 6.008], [2.866, 8.963, 8.049], [7.739, 7.075, 9.144], [2.258, 1.576, 3.842], [6.293, 4.765, 5.559], [4.879, 0.874, 4.856], [7.039, 1.979, 7.869], [6.327, 2.158, 0.146], [3.491, 0.016, 6.778], [0.943, 8.808, 8.548], [5.631, 0.193, 7.233], [7.683, 1.068, 0.268], [0.075, 7.38, 0.697], [8.155, 1.806, 5.81], [6.17, 9.191, 5.878], [7.642, 2.533, 3.641], [1.782, 2.827, 1.731], [2.148, 7.262, 8.655], [5.66, 1.69, 3.407], [4.55, 3.068, 0.386], [6.364, 7.094, 0.224], [1.186, 9.821, 5.725], [4.488, 8.714, 7.499], [7.354, 8.596, 7.998], [3.104, 6.912, 0.105], [7.381, 3.956, 4.437], [5.206, 5.926, 1.079], [7.548, 0.575, 4.401], [0.167, 2.174, 4.154], [7.817, 0.253, 8.197], [8.72, 8.337, 4.845], [1.694, 7.451, 1.672], [6.961, 5.57, 9.593], [4.461, 0.929, 8.78], [3.645, 2.613, 4.136], [3.463, 2.285, 1.75], [6.731, 0.849, 6.075], [6.538, 0.119, 9.275]], "Si": [[8.311, 3.057, 9.543], [1.275, 4.284, 7.003], [3.35, 4.723, 2.256], [0.954, 6.169, 4.631], [9.554, 7.482, 6.965], [9.727, 4.629, 0.394], [9.541, 5.546, 8.283], [1.625, 6.205, 2.442], [3.193, 3.27, 8.296], [2.933, 7.751, 5.935], [9.301, 4.038, 5.748], [9.651, 0.084, 0.123], [4.231, 5.962, 8.105], [1.811, 4.867, 9.365], [9.439, 5.391, 2.612]]}}, "run_times": ["melt and quenches on learned NEPs in LAMMPS, and an anneal on PET-MAD-S 1.6, 6 runs (126 to 128 atoms): 8,132 to 8,397 s each on 4 vCPUs (AMD EPYC).", "r²SCAN+rVV10 relaxation in VASP, 5 runs (126 to 128 atoms): 323 to 720 s each on 16 vCPUs (AMD EPYC).", "r²SCAN response to a field in VASP, with no result, 3 runs: 58 to 3,352 s each on 16 vCPUs (AMD EPYC).", "r²SCAN+rVV10 elastic constants in VASP, 5 runs (126 to 128 atoms): 532 to 1,228 s each on 16 vCPUs (AMD EPYC, Intel Xeon).", "HSE06 levels in VASP, 4 runs (126 to 128 atoms): 64 to 160 s each on 16 vCPUs (AMD EPYC, Intel Xeon).", "r²SCAN optical spectrum in VASP, 4 runs (126 to 128 atoms): 155 to 453 s each on 16 vCPUs (AMD EPYC, Intel Xeon).", "r²SCAN response to a field in VASP (126 atoms): 4,326 s on 16 vCPUs (AMD EPYC).", "a step, with no result: 8,728 s on 16 vCPUs (AMD EPYC)."]}